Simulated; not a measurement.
{"material": "amorphous Si₅₃Al₄₇ oxynitride with 24% N", "family": "silicate glasses and oxynitrides", "design": {"base": "Si", "second": "Al", "second_percent": 47, "third": null, "third_percent": 0, "fourth": null, "fourth_percent": 0, "nitrogen": 24}, "nominal_atomic_percent": {"Al": 18.25, "N": 14.68, "O": 46.5, "Si": 20.58}, "method": "One cell of this glass, which learned potentials quenched from the melt and DFT then relaxed. One cell's values scatter about the glass's. Springs kept the hot anions from pairing. So fast a quench leaves more disorder than a real glass has, and the composition may really crystallise or unmix. VASP then calculated the cells in r²SCAN+rVV10 at one k-point, without spin. A cell counts as relaxed if no force is over 0.15 eV/Å. A learned potential proposes how the ions follow a strain or a field, and directions in which it slides are pinned. That can leave one cell's modulus a fifth too high. The moduli are Voigt's averages, an upper bound. Neighbours are counted within 1.32 times the cation's usual distance to its three nearest anions, and their means are over the cations. The mean bond length averages each kind of bond's median. The formation energy is from the elements' crystals and molecules, whose runs had their own cutoff and k-meshes, with no correction. The electrons' responses are plain r²SCAN's. The spectrum is of independent electrons on a finer mesh, with the empty bands raised by HSE06's shift. Tauc's line is fitted where α is 30,000 to 200,000 per cm, and no gap is given where it ends well below the cells' lowest transitions. The index is at 633 nm, from ε∞ in a finite field, with that spectrum's dispersion.", "check_against_measurements": {"summary": "Against measurements on dense films and bulk glasses of oxides and oxynitrides, this method's mean error, and its root-mean-square error in a change, were: density 1% low and 5% (45 cases); Young's modulus 18% low and 21% (29 cases); index 1% high and 3% (34 cases); dielectric constant κ 3% low and 37% (76 cases); Tauc gap 13% low and 23% (31 cases, and 1 with no value). Over amorphous materials of all sorts, they were 1% high and 2% for 50 bond lengths, and 1% high and 13% for 53 coordination numbers. No formation energy or thermal conductivity was compared.", "properties": {"density": {"bar": "met", "least_change_taken_as_resolved": "12%"}, "Young's modulus": {"bar": "missed, with an error in a change of 21% (23% among films), against a bar of 11% and 64% for predicting no change", "least_change_taken_as_resolved": "26%"}, "refractive index": {"bar": "missed, with an error in a change of 4.1% among films, against a bar of 3.5% and 19% for predicting no change", "least_change_taken_as_resolved": "7%"}, "dielectric constant κ": {"bar": "missed, with an error in a change of 37% (45% among films), against a bar of 15% and 90% for predicting no change", "least_change_taken_as_resolved": "45%"}, "Tauc gap": {"bar": "missed, with an error in a change of 23%, against a bar of 9% and 39% for predicting no change", "least_change_taken_as_resolved": "26%"}, "mean bond length": {"bar": "missed, with an error in a change of 2.7% among films, against a bar of 2% and 22% for predicting no change", "least_change_taken_as_resolved": "4%"}, "mean coordination number": {"bar": "missed, with an error in a change of 13% (15% among films), against a bar of 10% and 69% for predicting no change", "least_change_taken_as_resolved": "17%"}}}, "atoms_in_the_cell": {"Al": 17, "N": 15, "O": 45, "Si": 21}, "density_g_per_cm3": 2.772, "youngs_modulus_gpa": 150.859, "mean_coordination": 4.184, "mean_bond_length_angstrom": 1.736, "formation_energy_ev_per_atom": -2.529, "static_dielectric_constant": 7.418, "refractive_index": 1.68, "tauc_gap_ev": 5.859, "bulk_modulus_gpa": 109.813, "shear_modulus_gpa": 59.345, "electronic_dielectric_constant": 2.775, "hse06_gap_between_levels_at_gamma_ev": 5.003, "failures": [], "structure_from_the_learned_potential": {"cubic_cell_side_angstrom": 10.593, "positions_angstrom": {"Al": [[9.558, 9.609, 0.985], [8.872, 3.097, 4.201], [7.069, 9.274, 6.667], [7.557, 1.778, 6.06], [4.783, 0.435, 6.372], [2.833, 7.187, 2.992], [6.193, 2.393, 3.229], [3.815, 6.111, 5.269], [4.817, 2.882, 0.948], [9.695, 7.486, 6.201], [9.115, 5.236, 0.576], [6.533, 7.99, 9.129], [9.038, 4.203, 7.382], [3.303, 3.43, 9.246], [1.045, 9.465, 8.987], [7.827, 2.808, 0.265], [5.895, 2.462, 8.452]], "N": [[5.171, 3.735, 9.589], [2.103, 0.287, 9.403], [7.423, 4.835, 8.164], [3.951, 4.454, 6.077], [2.059, 0.742, 3.63], [4.349, 7.332, 4.009], [10.198, 5.953, 9.938], [2.72, 2.51, 7.706], [7.407, 1.95, 9.303], [2.021, 4.457, 10.089], [8.858, 9.252, 5.684], [1.673, 3.166, 4.973], [4.024, 1.762, 5.34], [3.233, 10.167, 6.972], [10.322, 2.41, 3.288]], "O": [[5.231, 8.845, 6.175], [2.135, 8.192, 8.378], [7.504, 4.595, 0.148], [3.892, 4.234, 1.509], [1.881, 8.603, 3.102], [6.562, 2.556, 1.487], [8.898, 0.136, 10.355], [10.364, 3.817, 8.403], [2.495, 6.462, 1.456], [0.27, 10.309, 1.852], [9.819, 7.7, 7.957], [4.797, 1.088, 8.165], [8.818, 3.104, 5.997], [8.953, 7.216, 4.303], [8.198, 4.564, 3.573], [7.572, 1.845, 4.207], [2.809, 10.432, 1.353], [7.262, 9.726, 8.47], [4.597, 1.74, 2.665], [5.728, 3.768, 4.119], [6.752, 8.716, 4.223], [10.542, 8.695, 10.243], [3.58, 2.04, 10.563], [8.879, 5.82, 6.407], [1.316, 4.177, 2.211], [0.827, 7.452, 5.941], [10.554, 0.879, 5.407], [1.166, 1.947, 0.848], [3.335, 7.204, 6.661], [8.657, 9.205, 2.5], [4.523, 10.131, 4.033], [5.852, 6.456, 9.701], [6.539, 0.333, 6.152], [10.524, 5.19, 4.233], [6.225, 5.583, 5.843], [8.745, 0.843, 7.35], [9.387, 6.2, 1.962], [6.228, 2.911, 6.672], [0.229, 10.023, 7.587], [4.884, 8.574, 8.689], [9.514, 3.4, 0.907], [2.425, 5.717, 4.111], [8.114, 7.776, 10.083], [7.105, 7.546, 7.358], [1.421, 5.67, 7.8]], "Si": [[8.354, 8.756, 3.992], [9.604, 7.482, 9.518], [1.356, 4.509, 3.962], [9.205, 5.799, 3.482], [1.732, 7.114, 7.203], [7.317, 5.994, 6.963], [3.052, 0.841, 8.104], [2.368, 0.975, 0.292], [3.738, 0.986, 3.869], [5.539, 4.074, 5.655], [8.102, 0.46, 8.981], [0.702, 4.958, 9.099], [2.534, 4.935, 1.045], [3.049, 2.993, 6.075], [6.391, 4.989, 9.532], [9.848, 10.496, 6.469], [0.244, 2.859, 1.762], [0.881, 1.72, 4.363], [5.139, 8.687, 4.482], [1.688, 10.056, 2.513], [3.852, 8.67, 7.49]]}}, "structure_relaxed_by_dft": {"cubic_cell_side_angstrom": 10.582, "positions_angstrom": {"Al": [[9.547, 9.596, 0.988], [8.861, 3.094, 4.195], [7.056, 9.267, 6.644], [7.548, 1.779, 6.054], [4.772, 0.392, 6.353], [2.837, 7.178, 3.0], [6.193, 2.382, 3.219], [3.832, 6.105, 5.265], [4.812, 2.88, 0.951], [9.688, 7.471, 6.193], [9.09, 5.239, 0.575], [6.524, 7.99, 9.112], [9.029, 4.197, 7.379], [3.297, 3.427, 9.241], [1.037, 9.45, 8.993], [7.823, 2.802, 0.263], [5.874, 2.438, 8.445]], "N": [[5.159, 3.729, 9.577], [2.102, 0.275, 9.406], [7.424, 4.844, 8.156], [3.951, 4.447, 6.073], [2.056, 0.743, 3.63], [4.366, 7.318, 3.998], [10.18, 5.938, 9.919], [2.719, 2.508, 7.707], [7.398, 1.948, 9.293], [2.017, 4.455, 10.082], [8.869, 9.249, 5.682], [1.674, 3.164, 4.963], [4.024, 1.754, 5.341], [3.204, 10.157, 6.964], [10.309, 2.406, 3.279]], "O": [[5.207, 8.875, 6.17], [2.132, 8.182, 8.367], [7.491, 4.589, 0.138], [3.887, 4.231, 1.518], [1.881, 8.591, 3.13], [6.554, 2.557, 1.48], [8.899, 0.131, 10.346], [10.359, 3.791, 8.388], [2.487, 6.465, 1.461], [0.271, 10.286, 1.856], [9.829, 7.697, 7.947], [4.786, 1.067, 8.15], [8.806, 3.107, 5.985], [8.938, 7.212, 4.306], [8.195, 4.561, 3.556], [7.57, 1.831, 4.197], [2.816, 10.411, 1.365], [7.261, 9.714, 8.454], [4.588, 1.75, 2.657], [5.74, 3.753, 4.121], [6.755, 8.721, 4.265], [10.531, 8.679, 10.244], [3.583, 2.033, 10.556], [8.88, 5.818, 6.402], [1.314, 4.179, 2.208], [0.828, 7.445, 5.92], [10.538, 0.885, 5.4], [1.17, 1.939, 0.855], [3.337, 7.194, 6.657], [8.633, 9.204, 2.5], [4.527, 10.128, 4.014], [5.836, 6.454, 9.673], [6.536, 0.338, 6.145], [10.522, 5.205, 4.213], [6.211, 5.586, 5.832], [8.734, 0.847, 7.343], [9.367, 6.221, 1.95], [6.227, 2.909, 6.677], [0.232, 10.027, 7.596], [4.874, 8.579, 8.683], [9.509, 3.405, 0.897], [2.441, 5.708, 4.107], [8.101, 7.763, 10.065], [7.095, 7.548, 7.333], [1.421, 5.656, 7.787]], "Si": [[8.353, 8.758, 4.0], [9.596, 7.47, 9.508], [1.362, 4.51, 3.959], [9.195, 5.805, 3.468], [1.727, 7.101, 7.19], [7.31, 5.99, 6.948], [3.04, 0.834, 8.101], [2.373, 0.965, 0.3], [3.733, 0.995, 3.865], [5.536, 4.064, 5.656], [8.095, 0.461, 8.974], [0.698, 4.942, 9.088], [2.532, 4.937, 1.044], [3.048, 2.987, 6.076], [6.376, 4.983, 9.511], [9.846, 10.495, 6.474], [0.245, 2.858, 1.757], [0.878, 1.723, 4.356], [5.131, 8.685, 4.478], [1.69, 10.039, 2.522], [3.818, 8.667, 7.498]]}}, "run_times": ["melt and quench on the learned potential PET-MAD-S 1.6 (with VASP's single points, to correct its pressure), 6 runs (98 to 103 atoms): 4,310 to 7,438 s each on 4 vCPUs (AMD EPYC, Intel Xeon).", "r²SCAN+rVV10 relaxation in VASP, 6 runs (98 to 103 atoms): 182 to 308 s each on 16 vCPUs (AMD EPYC, Intel Xeon).", "r²SCAN response to a field in VASP, 4 runs (98 to 103 atoms): 466 to 1,473 s each on 16 vCPUs (AMD EPYC, Intel Xeon).", "r²SCAN+rVV10 force constants in VASP, 4 runs (98 to 103 atoms): 298 to 480 s each on 16 vCPUs (AMD EPYC).", "r²SCAN+rVV10 elastic constants in VASP, 6 runs (98 to 103 atoms): 501 to 585 s each on 16 vCPUs (AMD EPYC, Intel Xeon).", "HSE06 levels in VASP, 4 runs (98 to 103 atoms): 69 to 133 s each on 16 vCPUs (AMD EPYC, Intel Xeon).", "r²SCAN optical spectrum in VASP, 4 runs (98 to 103 atoms): 308 to 698 s each on 16 vCPUs (AMD EPYC, Intel Xeon)."]}